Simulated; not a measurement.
{"formula": "Mg2HgS3", "space_group": "Fdd2", "property": "point defect", "of": {"defect": "S on Hg's site"}, "method": {"name": "r²SCAN supercell at one k-point, searched from several starting structures in PBEsol, corrected for its size, and set against HSE06's band edges", "program": "VASP 6.6.1, with our DFT code for the band edges and the permittivity, and pydefect 0.10.1 for the correction"}, "notes": ["Charges from +4 to −2 were calculated, in a supercell of 72 atoms whose images lie 11.5 Å apart. There, at one mean-value k-point, away from Γ, VASP relaxed 29 defect structures with PBEsol, and then, with r²SCAN, the best at each charge that the defect held. A relaxation stops, often at its first step in the second functional, once it is predicted to gain under 4 meV more in the first or 8 meV in the second, and that gain is counted. One that runs out of steps may have up to 50 meV left. The size correction (after Kumagai and Oba) uses a static permittivity of 9.1 to 9.9 by axis.", "The remaining notes are on the crystal's structure and ground state.", "The gap in r²SCAN is typically 20 to 30% too narrow, by our tests."], "caution": "Some of these results are doubtful; see the notes after them.", "structure": {"cell": {"a": 8.116, "b": 24.353, "c": 11.504}, "sites": [["Mg", "8a", 0, 0, 0], ["Mg", "8a", 0, 0, 0.4986], ["Mg", "16b", 0.0015, 0.1657, 0.4978], ["Hg", "16b", 0.0004, 0.3312, 0.4989], ["S", "16b", 0, 0.2455, 0.3684], ["S", "16b", 0.0102, 0.0811, 0.875], ["S", "16b", 0.0092, 0.4173, 0.8775]], "relaxed_in": "r²SCAN", "starting_structure": "a calculated one from the Alexandria database"}, "values": {"host_band_gap_eV": 2.75, "stable_charges": [2, 1, 0, -2], "further_charges_may_be_stable": true, "transition_levels": [{"charges": "+2/+1", "above_valence_band_eV": 0.39, "below_conduction_band_eV": 2.36}, {"charges": "+1/0", "above_valence_band_eV": 1.03, "below_conduction_band_eV": 1.72}, {"charges": "0/-2", "above_valence_band_eV": 1.97, "below_conduction_band_eV": 0.77}], "formation_energy_with_fermi_level_at_valence_band_top_eV": {"+2": 0.52, "+1": 0.9, "0": 1.93, "-1": 3.95, "-2": 5.88}, "formation_energy_with_fermi_level_in_mid_gap_eV": 1.93, "growth_for_these_energies": {"favours_the_defect": "most", "chemical_potentials_from_elements_at_0_K_eV": {"S": 0.0, "Hg": -0.48}, "in_equilibrium_with": ["the phases into which the crystal would decompose, in its place", "elemental S", "solid HgS from the Materials Project"]}, "opposite_growth": {"chemical_potentials_from_elements_at_0_K_eV": {"S": -0.48, "Hg": 0.0}, "in_equilibrium_with": ["the phases into which the crystal would decompose, in its place", "elemental Hg", "solid HgS from the Materials Project"], "adds_to_formation_energy_eV": 0.96}, "unpaired_electrons": {"+2": 0, "+1": 1, "0": 0, "-2": 0}, "capture_of_a_carrier": {"charge_before": 1, "captures": "electron", "zero_phonon_line_eV": 1.72, "relaxation_energy_eV": 0.62, "mean_phonon_energy_meV": 27, "huang_rhys_factor": 22.9, "classical_barrier_to_nonradiative_capture_eV": 0.48, "emission_peak_if_radiative_eV": 1.09, "emission_width_at_300_K_eV": 0.44}}, "ground_state": {"method": "r²SCAN", "program": "our DFT code", "energy_above_hull_meV_per_atom": 34, "magnetic_order": "none"}, "notes_on_the_results": {"notes": ["Aligned by the mean electrostatic potential, HSE06's valence-band top lies 0.40 eV below r²SCAN's, and its conduction-band bottom 0.15 eV above r²SCAN's, whose gap is 2.20 eV with the supercell's settings. These values leave out spin–orbit coupling, which hardly changes the ground state's gap. Unless it is said below, a deep level stays put while those edges move, so its depth changes by that edge's shift.", "The level (0/−2) takes more than one electron at once, but there the charge −1 lies 0.05 eV higher, so near that a negative U isn't shown.", "At a charge of +2, it has 4 S at 2.05 to 2.73 Å, where Hg had 4 S at 2.57 Å. At a charge of +1, with one unpaired electron and 81% of the atoms' spin on three S, it has 2 S at 2.06 to 2.11 Å, where Hg had 4 S at 2.57 Å (of which 2 S are now 2.99 to 3.02 Å away), and lies 0.6 Å off the site. At a charge of 0, it has 2 S at 2.18 Å, where Hg had 4 S at 2.57 Å (of which 2 S are now 2.82 to 3.48 Å away), and lies 0.9 Å off the site. At a charge of −2, it has 1 S at 2.13 Å and 2 Mg at 2.51 Å, where Hg had 4 S at 2.57 Å (of which 3 S are now 3.06 to 3.82 Å away), and lies 1.8 Å off the site, and one S atom has moved 1.0 Å away from the defect's site.", "These energies put the crystal 34 meV per atom above its competing phases of other formulas, so it is taken as level with them, which narrows the chemical potentials' range or fixes them.", "At a charge of +1 the defect can capture an electron from the conduction-band bottom, which frees 1.72 eV. The atoms then move, by 6.8 amu^½ Å in mass-weighted distance, and give 0.62 eV to phonons, so the emission peaks at 1.09 eV. Of that relaxation, 0.16 eV is the correction for the cell's size, mostly for the ions' polarisation beyond it. The motion and its forces are only those within the cell. By the forces that set off that motion, the phonons' mean energy is 27 meV, and so the Huang–Rhys factor is 23. That makes the band 0.31 eV wide at half its height in the cold, and 0.44 eV at 300 K. The two states' parabolas cross 0.48 eV up, which is the classical barrier to capture without light. Any error in HSE06's gap passes into these energies. Stiff modes rule the phonons' mean energy, so the Huang–Rhys factor is a lower bound. In our tests in GaN, this method's emission peaks were 0.15 to 0.9 eV too low.", "The level (+2/+1) lies inside r²SCAN's own valence band, and would leave the gap if it moved with that edge to HSE06's. Only the nearest neighbours are listed, so longer bonds may be left out. HSE06 often makes so wide a gap too narrow, by a few tenths of an eV or, in the widest, by over 2 eV, so levels may lie further from one edge or both than is given, and one just inside the true gap may be missed. The edges' error also passes into the formation energies of charged states, and of those with a shallow or localised carrier."], "on_the_method": {"known_error": "This sort of defect wasn't checked systematically, but donors' levels deeper than 0.1 eV were 0.4 eV from measured ones on average, and anion vacancies' 0.6 eV; formation energies were 0.5 eV off for Schottky and Frenkel pairs, nearly all in halides, and a like calculation of neutral oxygen vacancies was 0.8 eV off."}}, "run_times": {"this_property": ["Our DFT code, r²SCAN single point (24 atoms, 25 k-points): 18 s on 4 vCPUs (AMD EPYC).", "Our DFT code, HSE06 single point (24 atoms, 25 k-points): 1.7 min on 32 vCPUs (AMD EPYC).", "Our DFT code, r²SCAN single point with band energies (24 atoms, 32 k-points, bands at 4 k-points): 32 s on 4 vCPUs (AMD EPYC).", "Our DFT code, r²SCAN DFPT Γ-point phonons, permittivity and Born charges with their ground state (24 atoms, 32 k-points, further k-points of its own for the field's response): 3.4 min on 16 vCPUs (AMD EPYC).", "pydefect, finite-size charge corrections, 28 runs: 2 to 4 s each on 4 vCPUs (AMD EPYC), summing to 81 s.", "Its runs, timed or not, include those on the perfect crystal, and any on an element, but not those behind its hull of competing phases."]}}